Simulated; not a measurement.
{"formula": "InTiMoO6", "space_group": "P4_2nm", "property": "magnetic ordering temperature, exchange couplings and magnons", "method": {"name": "r²SCAN+U (U = 1.4 eV on Ti and 2.7 eV on Mo) fit to collinear orders' energies, with a classical Monte Carlo", "program": "The DFT code and UppASD 6.0.2", "known_error": "On oxides and fluorides with a U it was mostly too low, and came within a quarter of the measured ordering temperature for 7 of 9 in our first test but only 1 of 11 in a second, where it gave 0.1 to 2 times the measured one, and it was far too high for a ferromagnetic iodide."}, "notes": ["The couplings are from the energies of collinear orders, with the relaxed crystal held. 12 runs were made, in cells of up to 36 atoms. The k-meshes have 24 to 75 points.", "The magnons are from linear spin-wave theory without anisotropy.", "The Curie–Weiss temperature is much rougher than an ordering temperature, and can have the wrong sign where couplings compete.", "A coupling's neighbours are the number of such pairs that an atom of its first site has, on average.", "With the same couplings, quantum spins S would have mean-field and Curie–Weiss temperatures (S + 1)/S times as large as these classical ones.", "With a U the couplings and magnons may still be too strong. Classical spins order too low, which can hide that in the temperature.", "The remaining notes are on the crystal's structure and ground state.", "The gap in r²SCAN+U may be too narrow, but a U on Mo or W can also open a gap in a crystal that is really a metal.", "r²SCAN+U can choose the wrong magnetic order, or give one to a crystal that really has none.", "A U can give moments to a compound with one d electron that really has none, as it does the metal SrVO₃, and VO₂, whose ions really pair."], "structure": {"cell": {"a": 4.676, "c": 9.444}, "sites": [["In", "2a", 0, 0, 0], ["Ti", "2a", 0, 0, 0.339], ["Mo", "2a", 0, 0, 0.6665], ["O", "4c", 0.1833, 0.1833, 0.498], ["O", "4c", 0.2079, 0.2079, 0.8224], ["O", "4c", 0.2119, 0.2119, 0.1785]], "relaxed_in": "r²SCAN+U (U = 1.4 eV on Ti and 2.7 eV on Mo)", "starting_structure": "a calculated one from the Alexandria database"}, "values": {"neel_temperature_K": 15, "mean_field_temperature_K": 20, "curie_weiss_temperature_K": -10, "model_keeps_the_order": true, "magnon_bandwidth_meV": 11, "fastest_magnon_speed_km_per_s": 6.5, "slowest_magnon_speed_km_per_s": 3.4, "mean_spins_with_what_they_induce_μB": {"Mo": 1.0}, "chief_couplings": [{"pair": "Mo–Mo", "distance_Å": 4.68, "neighbours": 4, "spins": "opposed", "J_meV": 0.08}, {"pair": "Mo–Mo", "distance_Å": 5.76, "neighbours": 4, "spins": "opposed", "J_meV": -1.07}, {"pair": "Mo–Mo", "distance_Å": 5.76, "neighbours": 4, "spins": "parallel", "J_meV": 0.24}, {"pair": "Mo–Mo", "distance_Å": 6.61, "neighbours": 2, "spins": "parallel", "J_meV": 0.15}]}, "ground_state": {"method": "r²SCAN+U", "program": "dft", "energy_above_hull_meV_per_atom": 30, "magnetic_order": "antiferromagnetic"}, "notes_on_the_results": {"notes": ["They are fitted to E = −Σ J e·e over pairs of unit vectors, so a positive J favours parallel spins. There are 4 couplings, out to 6.6 Å, which take in those of longer bonds. The fit has no separate term for one bond within that reach, at 6.61 Å, so its coupling is either missing or taken in by others. The fit misses the energies by 0.01 meV per spin, where those energies span 5.2 meV per spin.", "All of one atom's couplings add up to: Mo +5.18 meV. In such a sum each counts as positive where it favours this order. In the model, parallel spins lie 3.9 meV per spin above this order, with the structure held.", "In the model this order is stable against every small turn, so no spiral, canting or other order lies lower."]}, "run_times": {"this_property": ["r²SCAN+U single point, 8 runs (spin-polarised): from 20 s (18 atoms, 75 k-points) to 59 s (36 atoms, 24 k-points) on 4 vCPUs (AMD EPYC), summing to 6.2 min.", "r²SCAN+U single point, 4 runs (36 atoms, spin-polarised): from 22 s (24 k-points) to 46 s (32 k-points) on 16 vCPUs (AMD EPYC), summing to 1.9 min.", "UppASD, classical Heisenberg Monte Carlo temperature scan with the model's ground state and spin waves (4 spins and 28 couplings per cell, supercells of some thousands of spins): 15 s on 16 vCPUs (Intel Xeon).", "Together these used 60 vCPU-minutes."]}}